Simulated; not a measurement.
{"formula": "La6InTe5", "space_group": "C2/m", "property": "orbital make-up of the electronic states", "method": {"name": "r²SCAN+rVV10, with Löwdin's projections of the states", "program": "our DFT code", "known_error": "In our tests on 61 crystals, our DFT code and VASP agreed within 0.05 eV on a centre and 1 point on a share nine times in ten, but another choice of orbitals often changes a share by 10 to 60% of itself, and typically moves a centre by 0.1 eV, or by 0.3 for an early metal's d and 0.7 for a metal's p."}, "notes": ["Our DFT code projects the states on free atoms' orbitals, made orthogonal by Löwdin's method, and our own script averages over energy, so counts and shares are approximate.", "A shell's centre is the mean energy of the middle 80% of its filled states, over all its element's atoms, and its marks are the means around their 10% and 90% points. Its count includes its share of the bonds, so a formally empty shell has one too.", "Energies are from the Fermi level, and states are counted down to −12 eV, or −17 for La 5d, In 5s, In 5p, Te 5s and Te 5p. A shell may have gaps between its marks, so its centre is a mean and needn't be a level. Weight in a distant band can pull a mark far out, and the centre too.", "Densities of states are of both spins, and are converged to about 5%, except beside narrow peaks and in dips. Those at the Fermi level are averaged over about 0.1 eV, so beside a steep edge they take in its tail.", "The rest of the states lies in shells that aren't named, such as most elements' outer s, or in no orbital, as between the atoms. Most metals' empty p shells aren't projected on, so their neighbours' counts and shares take in part of that weight.", "The d shell of La is wide enough to take in part of the neighbours' states, so its weight in the filled states and at the Fermi level can be too high.", "The f shell of La is empty in the free atom, so its count is mixed in from other states, and its weight in the filled states and at the Fermi level depends much on the projection.", "These states are calculated without spin–orbit coupling, which would split In 5p and Te 5p."], "structure": {"cell": {"a": 7.946, "b": 13.777, "c": 7.945, "beta": 109.47}, "sites": [["La", "4i", 0.2449, 0, 0.7528], ["La", "8j", 0.2455, 0.1635, 0.246], ["In", "2a", 0, 0, 0], ["Te", "2d", 0, 0.5, 0.5], ["Te", "4g", 0, 0.3336, 0], ["Te", "4h", 0, 0.1693, 0.5]], "relaxed_in": "r²SCAN+rVV10", "starting_structure": "a calculated one from the Alexandria database"}, "values": {"filled_shells": {"La 5d": {"electrons_per_atom": 2.1, "centre_eV": -2.72, "lower_mark_eV": null, "upper_mark_eV": -0.4}, "La 4f": {"electrons_per_atom": 0.2, "centre_eV": -1.98, "lower_mark_eV": -4.1, "upper_mark_eV": -0.1}, "In 5s": {"electrons_per_atom": 1.2, "centre_eV": -5.14, "lower_mark_eV": -5.5, "upper_mark_eV": -3.8}, "In 5p": {"electrons_per_atom": 2.3, "centre_eV": -0.92, "lower_mark_eV": -2.3, "upper_mark_eV": -0.5}, "Te 5s": {"electrons_per_atom": 1.6, "centre_eV": -12.12, "lower_mark_eV": -12.4, "upper_mark_eV": -11.9}, "Te 5p": {"electrons_per_atom": 4.4, "centre_eV": -3.86, "lower_mark_eV": -4.7, "upper_mark_eV": -3.2}}, "states_at_the_fermi_level_per_eV_per_atom": 0.5, "mean_states_per_eV_per_atom_in_ranges_from_the_fermi_level": {"−1.5 to 0 eV": 0.5, "−0.3 to 0 eV": 0.43, "0 to 0.3 eV": 0.59, "0 to 1.5 eV": 2.16}, "shares_at_the_fermi_level_percent": {"La 5d": 69, "La 4f": 14, "In 5p": 6, "Te 5p": 5, "the rest": 5}, "states_at_the_fermi_level_per_eV_per_atom_of_its_element": {"La 5d": 0.69, "La 4f": 0.14, "In 5s": 0.003, "In 5p": 0.35, "Te 5s": 0.004, "Te 5p": 0.065}}, "ground_state": {"method": "r²SCAN+rVV10", "program": "our DFT code", "energy_above_hull_meV_per_atom": 0, "magnetic_order": "none"}, "notes_on_the_results": {"notes": ["Part of La 5d lies far down, among the s bands, which pull its lower mark down to −7.6 eV, so that isn't given as a value.", "Within 1.5 eV of the Fermi level the density of states, per eV and atom and averaged over about 0.1 eV, is highest (11.83) at the upper end of that range. Unaveraged, it is under 0.002, as in a gap or a very light band, from about −2.87 to −1.27 eV."]}, "run_times": {"this_property": ["Our DFT code, r²SCAN+rVV10 single point with density of states (12 atoms, 180 k-points, 900-point k-mesh for the density of states): 94 s on 16 vCPUs (AMD EPYC)."]}}